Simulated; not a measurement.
{"formula": "CaCu4Zn", "space_group": "F-43m", "property": "plasma frequency and Fermi velocity", "method": {"name": "r²SCAN", "program": "The DFT code and BoltzTraP2 26.3.1", "known_error": "In our tests on 28 metals, its plasma frequencies missed the measured ones by 13% in the median and were mostly too high, most of all in the magnets Fe and FeSn, at 1.7 and 2.6 times the measured."}, "notes": ["BoltzTraP2 interpolated the bands from 220 irreducible k-points. The sums over the Fermi surface are at 300 K, without spin–orbit coupling. The plasma frequency is Drude's, unscreened. All electrons are taken to have one mean free path λ, which isn't calculated. Correlations that make electrons heavier are left out."], "values": {"plasma_frequency_eV": 5.53, "rms_fermi_velocity_1e5_m_per_s": 5.43, "resistivity_times_mean_free_path_1e-16_ohm_m2": 9.54}, "structure": {"cell": {"a": 7.052}, "sites": [["Ca", "4a", 0, 0, 0], ["Cu", "16e", 0.6239, 0.6239, 0.6239], ["Zn", "4c", 0.25, 0.25, 0.25]], "relaxed_in": "r²SCAN", "starting_structure": "a calculated one from the Alexandria database"}, "ground_state": {"method": "r²SCAN", "program": "dft", "energy_above_hull_meV_per_atom": 63, "magnetic_order": "none"}, "notes_on_the_results": {"notes": ["On their own k-mesh, these sums have 0.58 states per eV and atom at the Fermi level."]}, "run_times": {"this_property": ["r²SCAN single point with band energies, 5 runs (6 atoms, 8×8×8 k-mesh): from 5 s (bands at 45 k-points) to 18 s (bands at 320 k-points) on 4 vCPUs (AMD EPYC), summing to 61 s.", "BoltzTraP2, band interpolation and Boltzmann transport, 3 runs (6 atoms, 4 bands): from 10 s (45 irreducible k-points) to 14 s (84 irreducible k-points) on 4 vCPUs (Intel Xeon), summing to 35 s.", "Together these used 6.4 vCPU-minutes."]}}